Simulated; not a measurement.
{"formula": "GaAl2As3", "space_group": "Cc", "property": "second-order optical susceptibility", "method": {"name": "r²SCAN perturbation theory to third order, for the electrons at low frequency with the ions held", "program": "The DFT code, with our own scripts for the figures over directions", "known_error": "In our tests on 17 crystals with gaps over 1.5 eV in r²SCAN, a main entry was typically 15% from the one measured with infrared light and at worst 3 times it, in NaNO₂, and small entries were far rougher."}, "notes": ["The response has local fields but no excitons, and keeps r²SCAN's own gap, which is about 1.8 eV on its k-mesh, though a mesh can miss the band edges.", "d is half of χ⁽²⁾, in Voigt's notation with x along a, y along b and z normal to both. Symmetry, and Kleinman's at low frequency, gives the entries that aren't listed, and all change sign in the inverted crystal.", "A powder's d is Kurtz and Perry's root mean square over orientations, which ignores phase matching. The largest d is a size, without its sign.", "The remaining notes are on the crystal's structure and ground state.", "The gap in r²SCAN is typically 20 to 30% too narrow, by our tests."], "values": {"powder_d_pm_per_V": 36.8, "largest_d_with_pump_and_harmonic_polarised_alike_pm_per_V": 51.8, "light_polarised_for_that_d": "along z", "d_pm_per_V": {"d33": -51.8, "d11": 35.3, "d12": -35.3, "d32": 25.0, "d31": 24.9, "d13": 0.01}, "refractive_indices_for_light_polarised": {"along b": 3.024, "at θ = 74° from z and φ = 180° from x": 3.024, "at θ = 16° from z and φ = 0° from x": 3.026}, "miller_ratio_pm_per_V": 0.068}, "structure": {"cell": {"a": 6.948, "b": 12.043, "c": 6.948, "beta": 109.41}, "sites": [["Ga", "4a", 0, 0.0831, 0], ["Al", "4a", 0.0001, 0.2499, 0.4999], ["Al", "4a", 0.4993, 0.0834, 0.4999], ["As", "4a", 0.3745, 0.4166, 0.1248], ["As", "4a", 0.3749, 0.2501, 0.6251], ["As", "4a", 0.3752, 0.0834, 0.125]], "relaxed_in": "r²SCAN", "starting_structure": "a calculated one from the Alexandria database"}, "ground_state": {"method": "r²SCAN", "program": "dft", "energy_above_hull_meV_per_atom": 3, "magnetic_order": "none"}, "notes_on_the_results": {"notes": ["Miller's ratio is the powder's d over the cube of the mean linear susceptibility. The run bounds its own numerical error at 0.08 pm/V in an entry of d."]}, "run_times": {"this_property": ["r²SCAN DFPT Raman tensors and χ⁽²⁾ with their ground state (12 atoms, 4×4×4 k-mesh, 6×6×6 k-mesh for the density and further k-points of its own for the field's response): 8.3 min on 16 vCPUs (AMD EPYC)."]}}